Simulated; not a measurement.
{"material": "amorphous Ti₀.₈Be₀.₂O₁.₈ on 4H-SiC", "family": "amorphous insulators on GaN and silicon carbide", "design": {"channel": "4H-SiC", "host": "Ti", "guest": "Be", "share": 0.2, "nitrogen": 0}, "what": "one cell of amorphous Ti₀.₈Be₀.₂O₁.₈", "formula": "Be8Ti32O72", "method": "Quenched from the melt with the learned potential PET-MAD, which also gave the vibrations, and relaxed with its cell in r²SCAN (our DFT code). The gap with vibrations is from one snapshot, so its difference from the gap at rest is noisy. A gap is at Γ. It passes over one filled level for every 20 anions, and up to as many empty ones that are spread over fewer than ten atoms. Our DFT code is version 0.2.0, and VASP is version 6.6.1, in our patched build r10. PET-MAD gives forces in two ways, as the gradient of its energy and by a quicker direct prediction, which needn't agree with it. This cell was quenched with the gradient, and the glasses in the method's own check against measurements with the direct forces. The optical permittivity is from r²SCAN in VASP.", "check_against_measurements": {"summary": "Barriers for holes were compared with 18 photoemission values from three groups, mostly of simple oxides on GaN. A change of insulator within one group's values was 0.63 eV off, against 1.03 eV for predicting no change, but among the metal oxides alone it was hardly better than predicting no change. Barriers for electrons failed the same check (1.6 eV off, no better than no change), and oxynitrides, the interface's own dipole and the other properties are unchecked.", "properties": {"barrier for holes": {"bar": "missed, with an error in a change of 0.63 eV, where 0.5 was allowed and predicting no change gives 1.03", "least_change_taken_as_resolved": "0.65 eV"}}, "failed": {"barrier for electrons": "an error in a change of 1.63 eV, against a bar of 0.50 and 1.60 for predicting no change"}}, "known_limit": "Against 12 measured cases on GaN and SiC, ten of this method's conduction edges were within about 0.8 eV, as often high as low. MgO's was about 3 eV too low, and that of an oxide of Al and Ti 1.5 eV too high. So a change in the barrier for electrons between insulators was no better than predicting none.", "caveats": ["By our own rule, a cell is partly crystallised if its cations' strongest Bragg peak is over half a perfect crystal's. Glassy ones have 0.15 to 0.4 of it, and some lie between.", "The hybrid's gaps of these glasses can miss those of real films by about 2 eV either way. Silica's is 9.9 eV against a measured 8.9 (Afanas'ev and Stesmans, 2000), and MgO's barriers on GaN are 2.3 eV for holes and 0.1 for electrons, against a measured 1.2 and 2.8 (Supardan and colleagues, 2019)."], "quench_ps": 14.1, "partly_crystallised": false, "density_g_cm3": 2.967, "optical_permittivity_zz": 4.056, "gap_ev": {"r2scan": 3.447, "hse06": 4.677, "dielectric_dependent_pbe0": 5.412, "dielectric_dependent_pbe0_with_vibrations": 5.058}, "cations": {"Be": {"anions_around": 3.875, "median_bond_angstrom": 1.635}, "Ti": {"anions_around": 5.094, "median_bond_angstrom": 1.893}}, "largest_force_left_ev_angstrom": 0.046, "structure_from_learned_potential": {"lattice_angstrom": [[11.546, 0.0, 0.0], [0.0, 11.546, 0.0], [0.0, 0.0, 11.546]], "sites_fractional": [["O", 0.249, 0.2719, 0.1965], ["O", 0.1406, 0.7972, 0.4535], ["O", 0.5785, 0.9013, 0.4704], ["O", 0.9857, 0.8391, 0.8219], ["Ti", 0.0246, 0.188, 0.871], ["Ti", 0.0527, 0.4313, 0.3566], ["Be", 0.2881, 0.3897, 0.1213], ["Ti", 0.0602, 0.9631, 0.1814], ["O", 0.3967, 0.3615, 0.0448], ["O", 0.7619, 0.9061, 0.7934], ["O", 0.7625, 0.8343, 0.9875], ["Ti", 0.7606, 0.7183, 0.5363], ["O", 0.2108, 0.9401, 0.633], ["O", 0.9714, 0.9281, 0.0511], ["O", 0.7678, 0.6011, 0.9822], ["Ti", 0.4717, 1.0, 0.3957], ["Be", 0.7866, 0.7174, 0.0419], ["O", 0.3292, 0.475, 0.6011], ["O", 0.033, 0.3539, 0.2118], ["Ti", 0.4321, 0.3714, 0.5342], ["O", 0.0733, 0.5635, 0.2587], ["Ti", 0.7038, 0.5264, 0.1274], ["O", 0.7703, 0.4013, 0.0574], ["Ti", 0.8349, 0.7798, 0.2892], ["O", 0.0167, 0.0989, 0.2362], ["O", 0.5631, 0.886, 0.711], ["Ti", 0.1048, 0.2154, 0.1596], ["O", 0.8015, 0.1121, 0.4986], ["O", 0.3665, 0.7406, 0.6612], ["O", 0.0614, 0.5593, 0.476], ["O", 0.383, 0.6628, 0.0337], ["O", 0.7697, 0.8838, 0.5655], ["O", 0.8905, 0.6741, 0.6369], ["Ti", 0.0608, 0.6966, 0.3684], ["O", 0.1021, 0.2472, 0.7341], ["O", 0.1704, 0.0841, 0.8596], ["O", 0.5756, 0.2035, 0.8519], ["O", 0.9159, 0.4039, 0.4235], ["O", 0.1486, 0.471, 0.7886], ["Ti", 0.6295, 0.5651, 0.392], ["Ti", 0.264, 0.5584, 0.7131], ["Ti", 0.4075, 0.5972, 0.1951], ["O", 0.185, 0.4608, 0.0638], ["Ti", 0.8927, 0.9262, 0.9134], ["O", 0.5167, 0.6304, 0.2987], ["O", 0.6022, 0.6972, 0.5775], ["O", 0.7561, 0.5495, 0.5157], ["O", 0.5258, 0.4208, 0.8625], ["Ti", 0.7219, 0.9865, 0.4404], ["O", 0.4568, 0.9445, 0.2515], ["Ti", 0.3217, 0.8621, 0.225], ["Ti", 0.6254, 0.3388, 0.7732], ["Ti", 0.9138, 0.5152, 0.5361], ["O", 0.9967, 0.8103, 0.2546], ["O", 0.5517, 0.9593, 0.9183], ["O", 0.9446, 0.3369, 0.8469], ["O", 0.6492, 0.0687, 0.6675], ["Ti", 0.2537, 0.1799, 0.7456], ["Be", 0.7057, 0.938, 0.6759], ["O", 0.0651, 0.2369, 0.0113], ["Ti", 0.6394, 0.8397, 0.8758], ["Ti", 0.2167, 0.9435, 0.4685], ["O", 0.9645, 0.5869, 0.8515], ["Be", 0.2799, 0.7565, 0.9847], ["O", 0.5523, 0.5407, 0.0855], ["O", 0.1678, 0.6799, 0.9584], ["O", 0.3076, 0.7098, 0.2507], ["Ti", 0.8544, 0.4704, 0.943], ["O", 0.5523, 0.3007, 0.6278], ["O", 0.5975, 0.1066, 0.4281], ["O", 0.7027, 0.4866, 0.2808], ["Ti", 0.4318, 0.2705, 0.9341], ["Ti", 0.2479, 0.8234, 0.7242], ["O", 0.3737, 0.8779, 0.4719], ["O", 0.3343, 0.0778, 0.4176], ["Be", 0.05, 0.3781, 0.7463], ["O", 0.3181, 0.2909, 0.8278], ["O", 0.1751, 0.3372, 0.396], ["O", 0.7542, 0.433, 0.8088], ["Ti", 0.5304, 0.0521, 0.7891], ["Be", 0.297, 0.3507, 0.3071], ["Ti", 0.4952, 0.8086, 0.5848], ["Be", 0.0665, 0.4737, 0.1441], ["Ti", 0.6872, 0.188, 0.5707], ["Ti", 0.9932, 0.6993, 0.7526], ["O", 0.3348, 0.4645, 0.2368], ["O", 0.707, 0.7228, 0.3845], ["O", 0.1956, 0.9328, 0.2882], ["O", 0.7835, 0.6863, 0.1707], ["Ti", 0.2668, 0.0115, 0.9725], ["O", 0.3798, 0.1182, 0.9788], ["O", 0.5702, 0.6944, 0.8776], ["Ti", 0.1139, 0.5408, 0.9437], ["O", 0.9139, 0.0781, 0.8724], ["O", 0.3811, 0.3003, 0.4036], ["O", 0.2842, 0.8624, 0.8716], ["O", 0.1701, 0.054, 0.0917], ["Be", 0.8522, 0.3613, 0.7379], ["O", 0.3889, 0.0709, 0.7431], ["O", 0.5315, 0.4693, 0.4702], ["O", 0.133, 0.0841, 0.4775], ["O", 0.2859, 0.868, 0.0732], ["Ti", 0.2384, 0.1988, 0.4618], ["O", 0.7854, 0.9296, 0.3095], ["O", 0.3581, 0.5709, 0.8301], ["Ti", 0.4826, 0.5806, 0.9345], ["O", 0.9822, 0.5051, 0.0412], ["O", 0.9495, 0.4243, 0.6583], ["O", 0.2974, 0.2369, 0.6007], ["O", 0.9075, 0.706, 0.4185], ["O", 0.1498, 0.6912, 0.7053], ["O", 0.7664, 0.2714, 0.6775]]}, "structure_after_r2scan": {"lattice_angstrom": [[11.541, -0.3, -0.022], [-0.3, 11.144, -0.097], [-0.022, -0.097, 12.0]], "sites_fractional": [["O", 0.251, 0.2708, 0.1878], ["O", 0.1488, 0.7932, 0.444], ["O", 0.5783, 0.8889, 0.4763], ["O", 0.9834, 0.8389, 0.8186], ["Ti", 0.0285, 0.1899, 0.8692], ["Ti", 0.0436, 0.4194, 0.348], ["Be", 0.2882, 0.3957, 0.1155], ["Ti", 0.0592, 0.9522, 0.1733], ["O", 0.3864, 0.3864, 0.0227], ["O", 0.7614, 0.8958, 0.7948], ["O", 0.7521, 0.8465, 0.9928], ["Ti", 0.7679, 0.7089, 0.5434], ["O", 0.1985, 0.9482, 0.6344], ["O", 0.9713, 0.906, 0.0463], ["O", 0.7792, 0.6117, 0.9964], ["Ti", 0.4684, 0.9926, 0.4145], ["Be", 0.7802, 0.734, 0.0554], ["O", 0.3346, 0.4755, 0.6106], ["O", 0.0295, 0.3472, 0.2043], ["Ti", 0.43, 0.3732, 0.535], ["O", 0.0642, 0.5618, 0.2572], ["Ti", 0.7039, 0.5267, 0.1283], ["O", 0.761, 0.4003, 0.0526], ["Ti", 0.8296, 0.786, 0.2998], ["O", 0.015, 0.0925, 0.2215], ["O", 0.5623, 0.8798, 0.7126], ["Ti", 0.1064, 0.2115, 0.1463], ["O", 0.8005, 0.1227, 0.5057], ["O", 0.3657, 0.7299, 0.6688], ["O", 0.0522, 0.5549, 0.4656], ["O", 0.3869, 0.665, 0.0368], ["O", 0.7724, 0.8849, 0.5728], ["O", 0.8949, 0.6662, 0.6358], ["Ti", 0.0529, 0.6948, 0.3634], ["O", 0.1018, 0.2442, 0.7323], ["O", 0.1693, 0.0824, 0.8547], ["O", 0.572, 0.2089, 0.8413], ["O", 0.9156, 0.3776, 0.427], ["O", 0.1501, 0.4746, 0.7932], ["Ti", 0.6328, 0.561, 0.3828], ["Ti", 0.2724, 0.5649, 0.7187], ["Ti", 0.4151, 0.6038, 0.1921], ["O", 0.1838, 0.4671, 0.069], ["Ti", 0.8918, 0.9195, 0.9149], ["O", 0.5246, 0.6319, 0.2958], ["O", 0.6121, 0.6889, 0.5895], ["O", 0.7602, 0.538, 0.5065], ["O", 0.5303, 0.4262, 0.8606], ["Ti", 0.7233, 0.9837, 0.4548], ["O", 0.4584, 0.9465, 0.2712], ["Ti", 0.3239, 0.8721, 0.214], ["Ti", 0.6268, 0.3467, 0.767], ["Ti", 0.9147, 0.4978, 0.5331], ["O", 0.9896, 0.8081, 0.2553], ["O", 0.547, 0.9636, 0.9098], ["O", 0.9472, 0.336, 0.8437], ["O", 0.6545, 0.0675, 0.6723], ["Ti", 0.2486, 0.1713, 0.7357], ["Be", 0.7083, 0.9339, 0.6818], ["O", 0.0777, 0.2448, 0.0021], ["Ti", 0.6372, 0.8401, 0.8796], ["Ti", 0.2152, 0.9429, 0.4789], ["O", 0.9655, 0.587, 0.855], ["Be", 0.2901, 0.7554, 0.988], ["O", 0.5551, 0.5441, 0.0877], ["O", 0.1716, 0.6842, 0.9623], ["O", 0.316, 0.7161, 0.2449], ["Ti", 0.8521, 0.4774, 0.9476], ["O", 0.5493, 0.3055, 0.6262], ["O", 0.5922, 0.1061, 0.4496], ["O", 0.7036, 0.48, 0.275], ["Ti", 0.4296, 0.2822, 0.9226], ["Ti", 0.2568, 0.8342, 0.721], ["O", 0.3739, 0.8801, 0.5018], ["O", 0.3289, 0.0722, 0.4234], ["Be", 0.0518, 0.378, 0.7468], ["O", 0.3236, 0.2888, 0.8121], ["O", 0.1708, 0.3355, 0.383], ["O", 0.7603, 0.4421, 0.814], ["Ti", 0.5283, 0.0494, 0.783], ["Be", 0.2975, 0.3503, 0.3006], ["Ti", 0.5, 0.7962, 0.5914], ["Be", 0.065, 0.4739, 0.1422], ["Ti", 0.6831, 0.1905, 0.5747], ["Ti", 0.9956, 0.6955, 0.7531], ["O", 0.3412, 0.4647, 0.231], ["O", 0.7074, 0.7199, 0.395], ["O", 0.1949, 0.9308, 0.2695], ["O", 0.768, 0.7012, 0.1786], ["Ti", 0.2652, 0.0135, 0.966], ["O", 0.3795, 0.1288, 0.9736], ["O", 0.574, 0.687, 0.8842], ["Ti", 0.1162, 0.5384, 0.9461], ["O", 0.9124, 0.0766, 0.8834], ["O", 0.3736, 0.3035, 0.4029], ["O", 0.2837, 0.8665, 0.8658], ["O", 0.1668, 0.0504, 0.0802], ["Be", 0.8559, 0.3684, 0.744], ["O", 0.3849, 0.0616, 0.7378], ["O", 0.5282, 0.475, 0.4693], ["O", 0.1238, 0.0763, 0.4679], ["O", 0.3046, 0.8766, 0.0631], ["Ti", 0.2324, 0.1986, 0.4562], ["O", 0.7881, 0.9389, 0.3255], ["O", 0.3586, 0.5717, 0.8376], ["Ti", 0.4786, 0.5718, 0.9427], ["O", 0.9835, 0.5031, 0.0406], ["O", 0.9553, 0.4243, 0.6601], ["O", 0.2879, 0.2331, 0.5938], ["O", 0.9078, 0.7164, 0.4233], ["O", 0.1538, 0.6973, 0.7112], ["O", 0.7616, 0.285, 0.6789]]}, "run_times": ["r²SCAN and HSE06 on the channel's crystal in our DFT code (8 atoms): 8 s on 16 vCPUs (Intel Xeon).", "melt and quench of the insulator on the channel with PET-MAD, 10 runs (278 atoms): 843 to 2,107 s each on 16 vCPUs (AMD EPYC, Intel Xeon).", "r²SCAN relaxation of the stack in our DFT code, 10 runs (374 atoms): 206 to 611 s each on 16 vCPUs (AMD EPYC, Intel Xeon).", "melt, quench and vibrations of the glass with PET-MAD, on its energy's gradient, 6 runs (112 atoms): 4,321 to 5,025 s each on 4 vCPUs (AMD EPYC).", "r²SCAN relaxation of the glass in our DFT code, 6 runs (112 atoms): 173 to 954 s each on 16 vCPUs (AMD EPYC, Intel Xeon).", "levels of the glass in our DFT code, once with HSE06 and twice with dielectric-dependent PBE0, 6 runs (112 atoms): 265 to 549 s each on 16 vCPUs (AMD EPYC)."]}